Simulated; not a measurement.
{"formula": "LaPtCuSn2", "space_group": "I-4m2", "property": "electric field gradients and quadrupole couplings", "method": {"name": "r²SCAN", "program": "dft", "known_error": "These runs use's own PAW data, which differ from the ground state's."}, "notes": ["The gradients are for atoms at rest. Vzz is the tensor's principal value of largest size. A coupling is the size of eQVzz/h, for the isotope's tabulated quadrupole moment Q (Stone, IAEA, INDC(NDS)-0833, 2021).", "Spin–orbit coupling is left out, which can move the gradients at and beside Pt and Sn. In our tests it moved some heavy elements' by next to nothing, and Bi's in Bi₂Se₃ by over half.", "We haven't compared a gradient at Pt with measurement, so the known error doesn't cover it."], "caution": "Some of these results are doubtful; see the notes after them.", "values": {"sites": {"La": {"Vzz_1e21_V_per_m2": -1.31, "asymmetry": 0.0, "isotope": "139La", "quadrupole_coupling_size_MHz": 6.53, "highest_NQR_line_MHz": 1.4}, "Pt": {"Vzz_1e21_V_per_m2": -4.13, "asymmetry": 0.0, "Vzz_axis": "along c"}, "Cu": {"Vzz_1e21_V_per_m2": -0.79, "asymmetry": 0.0, "isotope": "63Cu", "quadrupole_coupling_size_MHz": 4.18, "highest_NQR_line_MHz": 2.09}, "Sn": {"Vzz_1e21_V_per_m2": 10.3, "asymmetry": 0.5}}}, "structure": {"cell": {"a": 4.565, "c": 10.826}, "sites": [["La", "2a", 0, 0, 0], ["Pt", "2c", 0, 0.5, 0.25], ["Cu", "2d", 0, 0.5, 0.75], ["Sn", "4e", 0, 0, 0.3693]], "relaxed_in": "r²SCAN", "starting_structure": "a guess, made by putting other elements into a structure that a learned potential had relaxed, and scaling its cell"}, "ground_state": {"method": "r²SCAN", "program": "dft", "energy_above_hull_meV_per_atom": 91, "magnetic_order": "none"}, "notes_on_the_results": {"notes": ["By Löwdin's projections in the DFT code, Pt's d orbitals hold 9.13 electrons, and dxy + dx²−y² − (dxz + dyz)/2 − dz² is +0.02, with z along the axis of Vzz. These counts move charge from anions to cations, so they compare only between sites with like neighbours, and to about 0.03 electron. A positive imbalance makes Vzz more positive, but uneven p orbitals, which aren't counted, often outweigh it.", "The gradient at Pt is what is left of large parts that cancel.", "At La, Cu and Sn, a coarser mesh of k-points may change the gradient by up to a quarter, or by 0.04 × 10²¹ V/m² where it is small.", "The remaining notes are on the crystal's structure and ground state.", "Another structure of this formula, one from OQMD in space group P2_1/m, lies 90 meV per atom below the crystal."]}, "run_times": {"this_property": ["r²SCAN single point with electric field gradients (5 atoms, 3,888 k-points): 69 s on 4 vCPUs (Intel Xeon).", "r²SCAN single point with electric field gradients on a coarser k-mesh as a check (5 atoms, 1,600 k-points): 26 s on 4 vCPUs (Intel Xeon).", "r²SCAN single point (5 atoms, 864 k-points): 18 s on 4 vCPUs (AMD EPYC).", "Together these used 7.5 vCPU-minutes."]}}